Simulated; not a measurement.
{"formula": "MgIn2Sn", "space_group": "P4mm", "property": "surface energy and work function", "of": {"face": "(1 0 1)", "terminations": ["Sn, with Mg at 0.84 Å beneath it as cut", "In, with In at 0.73 Å and Mg at 1.56 Å beneath it as cut"]}, "method": {"name": "r²SCAN on a slab", "program": "dft", "known_error": "In our r²SCAN tests, work functions were 0.2 eV too low on average and up to 0.7 (37 faces of 16 crystals), and five elements' mean surface energies within 21% of measurement; compounds' are untested."}, "notes": ["The surface stress is rough: in our test on one face of a metal, it went from 0.8 to 1.9 N/m with the mesh and the thickness.", "The cut breaks 12.4 In–In (3.28 to 3.39 Å), 6.2 In–Sn (3.46 Å), 6.2 Mg–In (3.15 Å), 6.2 Mg–Sn (3.15 Å), 3.1 Mg–Mg (3.28 Å) and 3.1 Sn–Sn (3.28 Å) bonds per nm², for the two new faces together.", "The slab's two sides differ, so its energy and stress are their means, and any pair of numbers is in the order of the terminations.", "The slab is bare and stoichiometric. A learned potential (PET-OMat) chose its cut and starting positions, from which r²SCAN relaxed it, with its middle held. A reconstruction may have been missed, and no other thickness was tried.", "The values leave out spin–orbit coupling.", "The remaining notes are on the crystal's structure and ground state.", "r²SCAN puts grey tin, the reference for Sn, about 0.1 eV per atom too far below white tin, the metal (against the real difference in Mehl et al., arXiv:2010.07168). So a metal's formation energy can be about 0.1 eV too high for each Sn atom, as our fit to measured intermetallics also finds, with a wide scatter. That changes its energy above the hull only where elemental Sn is a competing phase."], "structure": {"cell": {"a": 3.281, "c": 9.302}, "sites": [["Mg", "1a", 0, 0, 0], ["In", "1a", 0, 0, 0.5047], ["In", "1b", 0.5, 0.5, 0.7701], ["Sn", "1b", 0.5, 0.5, 0.2285]], "relaxed_in": "r²SCAN", "starting_structure": "a calculated one from the Alexandria database", "slab": {"atoms": 20, "thickness_A": 15.5, "surface_cell": {"a": 3.28, "b": 9.86, "gamma": 90.0}}}, "values": {"mean_surface_energy_J_per_m2": 0.44, "work_function_eV": [4.0, 3.89], "mean_tensile_surface_stress_averaged_over_directions_N_per_m": 0.7, "outer_atoms_move_out_from_slab_middle_A": [{"Sn": -0.24}, {"In": -0.3}]}, "ground_state": {"method": "r²SCAN", "program": "dft", "energy_above_hull_meV_per_atom": 90, "magnetic_order": "none"}, "notes_on_the_results": {"notes": ["Another cut of this face gives 0.46 J/m², as the mean of its two sides."]}, "run_times": {"this_property": ["The learned potential PET-OMat, first guess at the structure, which DFT may not use (4 atoms): 10 s on 4 vCPUs (AMD EPYC).", "The learned potential PET-OMat, screening and relaxations of candidate slabs, 3 runs (at most 112 atoms): from 46 s (1 face) to 3.8 min (14 faces) on 16 vCPUs, summing to 5.5 min.", "r²SCAN relaxation in a fixed cell, 2 runs (8 atoms, 121 k-points, cell with vacuum, 4 steps): 14 to 15 s each on 4 vCPUs (Intel Xeon).", "r²SCAN relaxation in a fixed cell, 4 runs (cell with vacuum): from 47 s (20 atoms, 44 k-points, 4 steps) to 3.0 min (40 atoms, 22 k-points, 8 steps) on 16 vCPUs (Intel Xeon), summing to 6.2 min.", "r²SCAN single point, 6 runs: from 18 s (4 atoms, 2,023 k-points) to 68 s (8 atoms, 1,020 k-points) on 4 vCPUs (Intel Xeon), summing to 4.0 min.", "r²SCAN single point, 4 runs (cell with vacuum): from 29 s (20 atoms, 102 k-points) to 52 s (40 atoms, 51 k-points) on 16 vCPUs (AMD EPYC), summing to 2.8 min.", "Together these used 4.2 vCPU-hours.", "These runs were for 6 cuts of its faces together."]}}